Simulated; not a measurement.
{"formula": "Ti2Cd", "space_group": "I4/mmm", "property": "electric field gradients and quadrupole couplings", "method": {"name": "r²SCAN", "program": "dft", "known_error": "In our tests on 74 crystals, 83 quadrupole couplings of various elements lay typically 10% from the measured ones, and within 25% four times in five, though small ones can be far off."}, "notes": ["The gradients are for atoms at rest. Vzz is the tensor's principal value of largest size. A coupling is the size of eQVzz/h, for the isotope's tabulated quadrupole moment Q (Stone, IAEA, INDC(NDS)-0833, 2021)."], "caution": "Some of these results are doubtful; see the notes after them.", "values": {"sites": {"Ti": {"Vzz_1e21_V_per_m2": -1.07, "asymmetry": 0.0, "Vzz_axis": "along c", "isotope": "49Ti", "quadrupole_coupling_size_MHz": 6.37, "highest_NQR_line_MHz": 1.36}, "Cd": {"Vzz_1e21_V_per_m2": -12.1, "asymmetry": 0.0}}}, "structure": {"cell": {"a": 2.841, "c": 13.507}, "sites": [["Ti", "4e", 0, 0, 0.3228], ["Cd", "2a", 0, 0, 0]], "relaxed_in": "r²SCAN", "starting_structure": "a measured one from the Crystallography Open Database"}, "ground_state": {"method": "r²SCAN", "program": "dft", "energy_above_hull_meV_per_atom": 0, "magnetic_order": "none"}, "notes_on_the_results": {"notes": ["At Cd, a coarser mesh of k-points may change the gradient by up to a quarter, or by 0.04 × 10²¹ V/m² where it is small."]}, "run_times": {"this_property": ["r²SCAN single point with electric field gradients (3 atoms, 19,773 k-points): 9 s on 16 vCPUs (AMD EPYC).", "r²SCAN single point with electric field gradients (3 atoms, 8,000 k-points): 17 s on 4 vCPUs (AMD EPYC).", "Together these used 3.5 vCPU-minutes."]}}